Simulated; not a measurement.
{"material": "amorphous SiO₂/largely crystalline HfO₂ with an oxide layer of Pm", "family": "dipole layers between amorphous silica and largely crystalline hafnia", "design": {"dopant": "Pm", "codopant": null, "share": 50}, "added_cations_1e14_per_cm2": {"Pm": 7.26}, "method": "Learned potentials made this structure. NEP89 quenched the two films, and PET-MAD relaxed them, and then, with every mass set to 25 u, melted the middle of the stack at 5000 K, held it at 3200 K for 4.5 ps, cooled it to 1400 K in 9 ps and then to 100 K, and relaxed it. r²SCAN in our DFT code at 500 eV (PAW, Γ point, dipole correction) then relaxed it for up to 12 steps, towards 0.12 eV/Å. Atoms tagged 0 stayed where the potentials put them, and those tagged 2 moved as one body. The undoped stacks' and crystalline oxides' values were calculated beforehand in our DFT code, with the same PAW files. A threshold shift is the vacuum step of a blank, which is the same stack with a layer of HfO₂, less this stack's. The learned potential is poor for open 4f shells, so it melted La in place of Pm, and only the DFT relaxation tells the two apart. There Pm is trivalent, with its 4f electrons held in the core, so their levels are left out of the gap.", "check_against_measurements": "This method missed its check: for six elements, differences between mean shifts were 0.32 V off, where 0.25 was allowed and predicting no change gives 0.44. That supports a large change's direction, and not its size. The other quantities are unchecked. No measured shift was compared for Pm.", "limits": "There is no silicon channel, gate metal or fixed charge, and the layer was put at the interface by hand. The potentials have no explicit long-range electrostatics. PET-MAD's energies favour large dipoles more than r²SCAN's do, so it probably exaggerates differences between layers. The slab's free faces can set its gap. The melt's height is fixed by an assumed volume for each oxide, which the added thickness mostly repeats.", "note": "This is one small glass. Its step scatters from glass to glass by 0.6 to 1.2 V, depending on the layer, so only the mean of many is a prediction. A state's shares are as our DFT code divides it among the atoms, and another division would give other shares.", "caution": "Some of these results are doubtful; see the notes after them.", "zero_of_the_shifts": "The blank only adds HfO₂ to HfO₂, which should shift nothing, yet its vacuum step lies 0.26 ± 0.05 V from that of the stack with no layer, for an unknown cause. So the zero of these shifts is unsure by about that much, and those from the blank were mostly more negative than the measured ones.", "threshold_shift_of_all_cells_V": {"mean": -0.532, "standard_error": 0.08, "cells": 127, "mean_from_the_stack_with_no_layer": -0.267}, "r2SCAN": {"vacuum_step_hafnia_less_silica_eV": -0.909, "slab_gap_eV": 4.079, "highest_filled_state_shares": {"Si": 0.04, "O": 0.94, "Hf": 0.0, "Pm": 0.02}, "lowest_empty_state_shares": {"Si": 0.25, "O": 0.6, "Hf": 0.02, "Pm": 0.12}, "threshold_shift_V": -0.564, "largest_force_left_eV_per_angstrom": 1.094, "dopants": {"Pm": {"effective_coordination_number": 5.37, "oxygen_bond_angstrom": 2.354, "share_of_its_oxygens_on_Si": 0.56, "share_of_its_oxygens_on_Hf": 0.59}}, "Si_O_Si_bridges": 39, "oxygens_on_one_Si": 18, "O_O_bonds": 0}, "structure_from_the_learned_potentials": {"cell_angstrom": [10.5, 10.5, 29.0], "elements": "Si Si O O O O O Si O O Si O O O Si O O O Si O O Si Si O O O O Si O O O O Si O Si O Si O Si O O O O O Si O Si Si Si O O Si Si O O O O O O Si O O O O O Si O Si Si O Si O O O O Hf O Hf Hf Hf O O O O O O Hf Hf Hf O O O Hf Hf Hf O O O O O Hf O O O O Hf Hf O O Hf O Hf O O O Hf Hf O O O Hf Hf O O Hf O Hf Hf O Hf O Hf O O O O O O O O O O O O O O O Pm O O O O Pm Pm Pm Pm O O O O Pm O Pm Pm", "tags": "00011101010000001100100100011011000111101101111110000000010110110001011022212212211211211212211211212222111122221212121212111122212211111111222211111111111111111111", "positions_angstrom": [[7.484, 8.54, 6.026], [7.099, 0.85, 6.014], [1.597, 6.34, 5.684], [5.022, 6.052, 11.586], [2.072, 7.913, 12.47], [8.778, 10.474, 11.94], [4.735, 9.194, 8.692], [4.307, 2.346, 11.882], [6.748, 2.186, 5.148], [10.361, 1.788, 11.022], [2.865, 2.581, 6.151], [6.34, 3.605, 7.259], [8.898, 7.745, 6.073], [1.711, 3.65, 5.714], [1.023, 4.974, 6.325], [5.766, 0.5, 6.914], [4.141, 6.965, 14.015], [1.489, 7.662, 15.202], [5.43, 6.338, 5.79], [4.28, 2.982, 5.511], [5.454, 3.517, 11.645], [6.027, 9.98, 8.165], [9.657, 0.68, 7.845], [8.554, 4.062, 14.481], [5.428, 6.012, 7.405], [2.886, 7.628, 7.64], [1.308, 4.886, 7.927], [5.435, 6.734, 13.024], [1.032, 6.687, 10.336], [9.919, 5.189, 6.133], [6.6, 0.115, 9.525], [1.356, 4.997, 14.287], [6.574, 5.019, 8.041], [10.076, 2.051, 8.639], [5.82, 3.424, 5.718], [1.744, 3.121, 9.978], [7.159, 4.615, 15.05], [3.138, 2.033, 15.371], [1.515, 8.164, 11.014], [6.456, 7.503, 5.36], [3.903, 1.893, 10.329], [10.185, 4.493, 9.874], [7.07, 8.876, 7.574], [3.073, 3.169, 12.629], [5.23, 4.755, 10.639], [6.498, 4.935, 9.643], [1.296, 6.113, 15.566], [2.036, 0.991, 14.716], [9.867, 0.075, 10.796], [3.097, 2.569, 7.75], [2.08, 8.963, 5.554], [1.762, 10.338, 6.385], [2.645, 7.499, 6.036], [8.332, 1.097, 7.034], [2.472, 10.2, 7.828], [7.482, 9.965, 5.214], [10.321, 6.966, 8.084], [2.688, 8.684, 10.051], [4.007, 6.961, 5.346], [0.498, 5.8, 9.082], [2.537, 0.147, 13.417], [2.395, 1.121, 5.63], [9.513, 10.294, 9.205], [3.974, 4.399, 9.631], [0.201, 0.15, 6.714], [9.241, 6.435, 6.963], [7.943, 5.784, 7.654], [0.166, 2.894, 9.789], [3.154, 8.936, 8.562], [0.453, 9.396, 11.055], [3.229, 2.974, 9.316], [5.884, 4.93, 5.062], [5.579, 4.057, 21.922], [5.582, 7.557, 21.915], [8.107, 0.564, 22.116], [0.266, 7.417, 19.768], [8.104, 7.562, 22.113], [4.323, 0.557, 23.499], [5.291, 0.562, 19.746], [9.573, 4.06, 23.511], [2.853, 7.554, 22.106], [4.972, 1.206, 12.733], [4.036, 3.996, 18.155], [0.332, 0.57, 21.918], [1.386, 0.944, 18.177], [1.527, 5.723, 20.236], [4.324, 4.055, 23.504], [8.044, 2.221, 18.585], [5.266, 7.554, 19.741], [5.613, 2.309, 23.879], [9.476, 5.75, 19.94], [0.328, 4.057, 21.928], [9.573, 7.56, 23.5], [7.966, 5.721, 18.516], [0.124, 4.07, 19.795], [3.173, 2.303, 23.934], [6.749, 9.312, 20.194], [9.507, 2.353, 20.02], [0.364, 9.312, 23.862], [7.515, 9.266, 16.403], [1.741, 9.308, 22.395], [0.331, 7.556, 21.917], [2.857, 0.56, 22.108], [3.174, 9.305, 23.92], [6.682, 7.458, 18.258], [0.278, 0.695, 19.814], [5.374, 4.028, 19.805], [6.804, 3.951, 18.404], [8.423, 5.815, 23.932], [9.576, 0.561, 23.502], [5.584, 0.567, 21.92], [1.737, 2.307, 22.408], [9.228, 4.01, 18.182], [5.612, 9.308, 23.866], [4.197, 2.304, 20.116], [6.989, 5.81, 22.404], [2.82, 2.378, 18.624], [8.104, 4.06, 22.125], [6.614, 0.651, 18.181], [3.174, 5.81, 23.93], [2.768, 8.76, 14.185], [6.992, 9.312, 22.403], [1.548, 2.369, 20.302], [1.094, 9.32, 20.165], [7.816, 9.283, 18.4], [6.733, 2.23, 20.272], [4.322, 7.555, 23.494], [1.736, 5.804, 22.407], [8.426, 9.311, 23.931], [2.83, 5.741, 18.444], [0.363, 5.812, 23.878], [6.989, 2.311, 22.41], [4.214, 9.301, 19.713], [9.149, 0.205, 18.789], [9.2, 7.846, 18.599], [4.213, 5.8, 19.991], [6.758, 5.787, 20.209], [4.179, 7.286, 17.89], [8.583, 1.808, 16.594], [4.252, 9.323, 15.58], [8.425, 2.31, 23.938], [5.612, 5.809, 23.871], [0.365, 2.307, 23.881], [2.853, 4.056, 22.122], [4.066, 0.881, 17.98], [10.457, 5.791, 16.348], [5.996, 3.472, 15.347], [9.004, 0.096, 15.048], [7.105, 0.423, 14.235], [0.664, 1.895, 14.37], [1.601, 10.213, 15.636], [1.539, 7.349, 18.261], [10.196, 3.548, 16.152], [6.492, 10.212, 11.82], [0.828, 3.517, 12.715], [5.841, 7.605, 16.021], [7.361, 5.626, 16.348], [6.234, 8.094, 12.886], [2.678, 5.586, 16.32], [1.447, 3.972, 18.224], [5.581, 1.018, 15.795], [6.249, 5.628, 13.995], [2.685, 9.367, 17.699], [3.862, 4.271, 14.778]]}, "structure_after_r2SCAN": {"cell_angstrom": [10.5, 10.5, 29.0], "elements": "Si Si O O O O O Si O O Si O O O Si O O O Si O O Si Si O O O O Si O O O O Si O Si O Si O Si O O O O O Si O Si Si Si O O Si Si O O O O O O Si O O O O O Si O Si Si O Si O O O O Hf O Hf Hf Hf O O O O O O Hf Hf Hf O O O Hf Hf Hf O O O O O Hf O O O O Hf Hf O O Hf O Hf O O O Hf Hf O O O Hf Hf O O Hf O Hf Hf O Hf O Hf O O O O O O O O O O O O O O O Pm O O O O Pm Pm Pm Pm O O O O Pm O Pm Pm", "tags": "00011101010000001100100100011011000111101101111110000000010110110001011022212212211211211212211211212222111122221212121212111122212211111111222211111111111111111111", "positions_angstrom": [[7.484, 8.54, 6.026], [7.099, 0.85, 6.014], [1.597, 6.34, 5.684], [4.886, 5.694, 11.54], [2.207, 7.887, 12.279], [8.696, 10.206, 11.898], [4.735, 9.194, 8.692], [4.462, 1.93, 11.728], [6.748, 2.186, 5.148], [10.257, 1.643, 11.025], [2.865, 2.581, 6.151], [6.34, 3.605, 7.259], [8.898, 7.745, 6.073], [1.711, 3.65, 5.714], [1.023, 4.974, 6.325], [5.766, 0.5, 6.914], [3.971, 6.697, 13.918], [1.322, 6.856, 14.568], [5.43, 6.338, 5.79], [4.28, 2.982, 5.511], [5.565, 3.126, 11.447], [6.027, 9.98, 8.165], [9.657, 0.68, 7.845], [8.104, 3.556, 14.145], [5.428, 6.012, 7.405], [2.886, 7.628, 7.64], [1.308, 4.886, 7.927], [5.241, 6.312, 12.986], [1.013, 6.672, 10.284], [9.919, 5.189, 6.133], [6.633, 0.017, 9.544], [1.225, 3.99, 14.07], [6.574, 5.019, 8.041], [10.076, 2.051, 8.639], [5.82, 3.424, 5.718], [1.668, 2.993, 10.072], [6.768, 4.041, 14.848], [2.627, 1.505, 15.684], [1.483, 8.125, 10.914], [6.456, 7.503, 5.36], [3.755, 1.677, 10.263], [10.132, 4.47, 9.808], [7.07, 8.876, 7.574], [3.395, 2.648, 12.726], [5.234, 4.458, 10.586], [6.477, 4.829, 9.627], [1.117, 5.38, 15.096], [1.635, 0.36, 15.068], [9.743, -0.063, 10.746], [3.097, 2.569, 7.75], [2.08, 8.963, 5.554], [1.762, 10.338, 6.385], [2.645, 7.499, 6.036], [8.332, 1.097, 7.034], [2.472, 10.2, 7.828], [7.482, 9.965, 5.214], [10.321, 6.966, 8.084], [2.636, 8.748, 10.02], [4.007, 6.961, 5.346], [0.462, 5.758, 9.071], [2.143, 0.005, 13.551], [2.395, 1.121, 5.63], [9.46, 10.235, 9.149], [3.955, 4.207, 9.609], [0.201, 0.15, 6.714], [9.241, 6.435, 6.963], [7.943, 5.784, 7.654], [0.078, 2.877, 9.862], [3.154, 8.936, 8.562], [0.388, 9.32, 11.042], [3.13, 2.846, 9.337], [5.884, 4.93, 5.062], [5.338, 3.415, 21.619], [5.34, 6.916, 21.612], [7.866, -0.078, 21.813], [0.054, 6.792, 19.464], [7.863, 6.92, 21.81], [4.081, -0.085, 23.196], [5.065, -0.039, 19.488], [9.331, 3.418, 23.208], [2.611, 6.912, 21.803], [4.925, 0.57, 12.312], [3.822, 3.407, 17.7], [0.091, -0.072, 21.615], [1.209, 0.228, 17.903], [1.295, 5.116, 19.929], [4.083, 3.413, 23.202], [7.839, 1.615, 18.324], [5.061, 6.897, 19.467], [5.371, 1.667, 23.576], [9.265, 5.109, 19.608], [0.087, 3.416, 21.625], [9.332, 6.919, 23.197], [7.734, 5.098, 18.232], [-0.069, 3.43, 19.461], [2.932, 1.661, 23.631], [6.554, 8.685, 19.924], [9.306, 1.719, 19.717], [0.123, 8.67, 23.559], [7.178, 8.753, 16.182], [1.5, 8.666, 22.092], [0.089, 6.914, 21.615], [2.615, -0.082, 21.806], [2.933, 8.663, 23.617], [6.489, 6.844, 18.002], [0.077, 0.054, 19.511], [5.132, 3.41, 19.505], [6.591, 3.324, 18.144], [8.182, 5.174, 23.63], [9.335, -0.081, 23.2], [5.342, -0.074, 21.617], [1.496, 1.666, 22.105], [9.034, 3.364, 17.838], [5.371, 8.666, 23.564], [3.959, 1.727, 19.748], [6.748, 5.168, 22.102], [2.591, 1.733, 18.196], [7.863, 3.419, 21.822], [6.422, 0.023, 17.964], [2.933, 5.168, 23.628], [2.601, 8.289, 14.119], [6.75, 8.67, 22.1], [1.323, 1.73, 19.969], [0.92, 8.682, 19.881], [7.607, 8.664, 18.157], [6.512, 1.595, 19.988], [4.08, 6.913, 23.192], [1.495, 5.163, 22.104], [8.184, 8.669, 23.628], [2.561, 5.142, 18.115], [0.122, 5.17, 23.576], [6.747, 1.669, 22.107], [4.028, 8.661, 19.521], [8.977, -0.422, 18.444], [9.006, 7.238, 18.294], [3.969, 5.15, 19.648], [6.519, 5.168, 19.924], [3.978, 6.718, 17.616], [8.143, 1.223, 16.292], [4.142, 8.892, 15.482], [8.184, 1.668, 23.636], [5.371, 5.167, 23.568], [0.123, 1.665, 23.579], [2.612, 3.414, 21.819], [3.897, 0.195, 17.755], [10.264, 5.199, 15.91], [5.741, 2.813, 15.184], [8.752, -0.477, 14.941], [6.913, -0.133, 13.979], [0.182, 1.118, 14.749], [1.419, 9.35, 15.647], [1.333, 6.775, 17.969], [9.66, 3.065, 15.675], [6.502, 9.683, 11.722], [1.28, 2.07, 12.801], [5.586, 7.063, 15.835], [7.078, 5.02, 16.144], [6.209, 7.555, 12.93], [2.47, 5.083, 15.993], [1.28, 3.415, 17.938], [5.625, 0.336, 15.717], [5.811, 5.091, 13.963], [2.588, 8.714, 17.623], [3.605, 3.522, 14.936]]}, "notes_on_the_results": {"known_limit": "Where our DFT code holds a lanthanide's 4f shell in the core, it uses pslibrary's PAW files with an added f projector. That projector was set by agreement with VASP, so a repeat in VASP isn't wholly independent. "}, "run_times": ["melt and quench of 2 cells with the learned potential PET-MAD, 64 runs (164 atoms): 2,072 to 5,028 s each on 4 vCPUs (AMD EPYC, Intel Xeon).", "r²SCAN relaxation in our DFT code, 128 runs (164 atoms): 156 to 1,005 s each on 16 vCPUs (AMD EPYC, Intel Xeon).", "HSE06 single point in our DFT code, 4 runs (164 atoms): 430 to 716 s each on 16 vCPUs (AMD EPYC, Intel Xeon)."]}